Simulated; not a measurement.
{"formula": "Y6Ge2Te3S", "space_group": "C2/m", "property": "surface energy and work function", "of": {"face": "(0 0 1)", "termination": "half a plane of S, with Y at 0.83 Å beneath it as cut"}, "method": {"name": "r²SCAN+rVV10 on a slab", "program": "dft", "known_error": "In our r²SCAN tests, work functions were 0.2 eV too low on average and up to 0.7 (37 faces of 16 crystals), and five elements' mean surface energies within 21% of measurement; compounds' are untested."}, "notes": ["The surface stress is rough: in our test on one face of a metal, it went from 0.8 to 1.9 N/m with the mesh and the thickness.", "The cut leaves half of one plane on each side, and a face that ends in a whole plane can have very different values.", "The slab is bare and stoichiometric. A learned potential (PET-OMat) chose its cut and starting positions, from which r²SCAN+rVV10 relaxed it. A reconstruction may have been missed, and no other thickness was tried.", "The values leave out spin–orbit coupling."], "values": {"surface_energy_J_per_m2": 1.11, "work_function_eV": 3.56, "tensile_surface_stress_averaged_over_directions_N_per_m": 0.2, "outer_atoms_move_out_from_slab_middle_A": {"S": -0.19}}, "structure": {"cell": {"a": 18.503, "b": 4.177, "c": 8.514, "beta": 105.04}, "sites": [["Y", "4i", 0.1603, 0, 0.6007], ["Y", "4i", 0.173, 0, 0.0647], ["Y", "4i", 0.4917, 0, 0.269], ["Ge", "4i", 0.3344, 0, 0.1704], ["Te", "2a", 0, 0, 0], ["Te", "4i", 0.3349, 0, 0.6665], ["S", "2c", 0, 0, 0.5]], "relaxed_in": "r²SCAN+rVV10", "starting_structure": "a calculated one from the Alexandria database", "slab": {"atoms": 48, "thickness_A": 16.4, "surface_cell": {"a": 4.18, "b": 18.5, "gamma": 90.0}}}, "ground_state": {"method": "r²SCAN+rVV10", "program": "dft", "energy_above_hull_meV_per_atom": 15, "magnetic_order": "none"}, "notes_on_the_results": {"notes": ["The cut breaks 10.4 Y–Te (3.11 Å) and 7.8 Y–S (2.85 to 2.87 Å) bonds per nm², for the two new faces together.", "Another cut of this face gives 1.12 J/m², as the mean of its two sides."]}, "run_times": {"this_property": ["The learned potential PET-OMat, first guess at the structure, which DFT may not use (12 atoms): 9 s on 4 vCPUs (AMD EPYC).", "The learned potential PET-OMat, screening and relaxations of candidate slabs, 3 runs (at most 112 atoms): from 55 s (1 face) to 5.0 min (16 faces) on 16 vCPUs (AMD EPYC), summing to 7.1 min.", "r²SCAN+rVV10 relaxation in a fixed cell, 5 runs (cell with vacuum): from 52 s (24 atoms, 45 k-points, 5 steps) to 1.9 min (24 atoms, 36 k-points, 5 steps) on 16 vCPUs (Intel Xeon), summing to 6.7 min.", "r²SCAN+rVV10 single point, 9 runs: from 23 s (12 atoms, 624 k-points) to 2.6 min (48 atoms, 30 k-points, cell with vacuum) on 16 vCPUs, summing to 11 min.", "Together these used 6.7 vCPU-hours.", "These runs were for 5 cuts of its faces together."]}}